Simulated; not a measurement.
{"formula": "NaCr3O8", "space_group": "C2/m", "property": "surface energy and band edges", "of": {"face": "(0 0 1)", "termination": "half a plane of Na, with O at 0.43 Å beneath it as cut"}, "method": {"name": "r²SCAN+U (U = 1 eV on Cr) on a slab, with HSE06 for the band edges that are marked so", "program": "dft", "known_error": "Magnets with a gap are untested, and on ten faces of other crystals ionisation energies were on average 0.8 eV too low in r²SCAN and 0.4 eV off in HSE06, and up to 1.7 and 1.1 too low. No slab in those tests had a U."}, "notes": ["The slab was started in the crystal's magnetic order, and no other was tried at the face.", "The moments are sizes, for each element's outermost atoms, however deep those lie. Each is within a sphere whose radius is about 0.4 of its atom's shortest bond, so a change in that bond at the face changes the value by that alone.", "The cut leaves half of one plane on each side, and a face that ends in a whole plane can have very different values.", "The cut breaks 13.0 Na–O (2.42 Å) bonds per nm², for the two new faces together.", "With a U, the d or f electrons at a face may have several states, and no other was sought.", "The slab is bare and stoichiometric. A learned potential (PET-OMat) chose its cut and starting positions, from which r²SCAN+U relaxed it, with its middle held. A reconstruction may have been missed.", "The remaining notes are on the crystal's structure and ground state.", "In our tests on oxides, the gap in r²SCAN with a U missed measured ones by 0.5 eV on average, and was about as often too wide as too narrow.", "r²SCAN+U can choose the wrong magnetic order, or give one to a crystal that really has none."], "structure": {"cell": {"a": 8.458, "b": 5.468, "c": 6.801, "beta": 89.5}, "sites": [["Na", "2a", 0, 0, 0], ["Cr", "2c", 0, 0, 0.5], ["Cr", "4i", 0.3608, 0, 0.274], ["O", "4i", 0.2263, 0, 0.4481], ["O", "4i", 0.2811, 0, 0.0637], ["O", "8j", 0.0274, 0.2478, 0.7061]], "relaxed_in": "r²SCAN+U (U = 1 eV on Cr)", "starting_structure": "a calculated one from the Materials Project", "slab": {"atoms": 72, "thickness_A": 20.4, "surface_cell": {"a": 5.04, "b": 9.23, "gamma": 84.4}}}, "values": {"surface_energy_J_per_m2": 0.34, "ionisation_energy_eV": 5.97, "electron_affinity_eV": 4.05, "ionisation_energy_hse06_eV": 6.81, "electron_affinity_hse06_eV": 3.66, "gap_at_face_eV": 1.92, "tensile_surface_stress_averaged_over_directions_N_per_m": -0.1, "outer_atoms_move_out_from_slab_middle_A": {"Na": -0.24}, "moment_within_spheres_of_topmost_atoms_μB": {"Cr": 0.06}, "their_moment_within_spheres_in_the_crystal_μB": {"Cr": 0.05}}, "ground_state": {"method": "r²SCAN+U", "program": "dft", "energy_above_hull_meV_per_atom": 0, "magnetic_order": "antiferromagnetic"}, "run_times": {"this_property": ["The learned potential PET-OMat, first guess at the structure, which DFT may not use (24 atoms): 10 s on 4 vCPUs (AMD EPYC).", "The learned potential PET-OMat, screening and relaxations of candidate slabs, 3 runs (at most 96 atoms): from 3.8 min (1 face) to 21 min (12 faces) on 16 vCPUs, summing to 31 min.", "r²SCAN+U relaxation in a fixed cell, 6 runs (spin-polarised, cell with vacuum): from 46 s (48 atoms, 8 k-points, 5 steps) to 3.9 min (144 atoms, 4 k-points, 6 steps) on 16 vCPUs (AMD EPYC), summing to 14 min.", "r²SCAN+U single point, 12 runs (spin-polarised): from 8 s (24 atoms, 40 k-points) to 2.3 min (144 atoms, 4 k-points, cell with vacuum) on 16 vCPUs (AMD EPYC), summing to 12 min.", "r²SCAN+U single point with band energies, 4 runs (spin-polarised): from 8 s (24 atoms, 24 k-points, bands at 1 k-point) to 4.9 min (144 atoms, 4 k-points, bands at 14 k-points, cell with vacuum) on 16 vCPUs (AMD EPYC), summing to 11 min.", "HSE06 single point with band energies (24 atoms, 24 k-points, bands at 4 k-points, spin-polarised): 50 s on 16 vCPUs (AMD EPYC).", "HSE06 single point, 3 runs (spin-polarised, cell with vacuum): from 2.8 min (48 atoms, 6 k-points) to 11 min (96 atoms, 4 k-points) on 16 vCPUs (AMD EPYC), summing to 24 min.", "Together these used 25 vCPU-hours.", "These runs were for 3 cuts of its faces together."]}}